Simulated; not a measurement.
{"formula": "InTe", "space_group": "Fm-3m", "property": "a first look at the phonon spectrum and its stability", "method": {"name": "harmonic phonons in a learned potential, starting from the crystal as relaxed in r²SCAN+rVV10", "program": "the learned potential PET-MAD", "settings": {"potential": "PET-MAD"}, "run_in": "PET-MAD", "by_quantity": ["standard entropy: PET-MAD, harmonic, on a structure that the potential relaxed and DFT didn't, at 298 K", "heat capacity: PET-MAD, harmonic, at constant volume, on a structure that the potential relaxed and DFT didn't, at 298 K", "highest phonon at Γ without LO–TO splitting: PET-MAD, harmonic, on a structure that the potential relaxed and DFT didn't"], "in_general": "The potential, and not DFT, relaxes the crystal. Force constants come from moving each atom in a supercell. A potential has no electric fields or spins, so the LO–TO splitting is missing. In PET-MAD, 14 of 217 non-magnetic crystals known at room temperature have imaginary modes, and nine in ten of the stable ones' entropies lie within 8% of measured ones (CRC Handbook; Robie and Hemingway, 1995). The potential gives the forces, and no DFT is run. Our own scripts relax the crystal, and find the force constants and frequencies at the calculated wavevectors. phonopy interpolates, and the scripts sum over its modes."}, "notes": ["Dispersion: every mode's frequency in cm⁻¹ along three lines from Γ, in the reciprocal axes of the conventional cell, up to the wave that doubles the primitive cell. A point with * is interpolated."], "structure": {"cell": {"a": 6.19}, "sites": [["In", "4a", 0, 0, 0], ["Te", "4b", 0.5, 0.5, 0.5]], "relaxed_in": "r²SCAN+rVV10", "starting_structure": "a measured one from the Crystallography Open Database"}, "values": {"has_no_imaginary_phonon_by_a_learned_potential": true, "lowest_optical_phonon_at_Γ_(negative_if_imaginary)_by_a_learned_potential_in_cm⁻¹": 81, "highest_phonon_at_Γ_without_the_LO_shift_by_a_learned_potential_in_cm⁻¹": 81, "lowest_phonon_among_the_waves_that_double_the_cell_(negative_if_imaginary)_by_a_learned_potential_in_cm⁻¹": 30, "most_imaginary_phonon_(negative_or_0_if_there_is_none)_by_a_learned_potential_in_cm⁻¹": 0, "top_of_the_phonon_spectrum_by_a_learned_potential_in_cm⁻¹": 117, "mean_phonon_frequency_by_a_learned_potential_in_cm⁻¹": 75, "ratio_of_the_lowest_phonon_gap's_upper_edge_to_its_lower_(1_if_there_is_no_gap)_by_a_learned_potential": 1, "zero-point_energy_by_a_learned_potential_in_meV_per_atom": 14.0, "vibrational_entropy_at_298_K_by_a_learned_potential_in_J/(K·mol_of_atoms)": 52.2, "harmonic_heat_capacity_at_298_K_by_a_learned_potential_in_J/(K·mol_of_atoms)": 24.6}, "notes_on_the_results": {"notes": ["Harmonic phonons in the learned potential PET-MAD, which learned r²SCAN, from moving each atom in a supercell at least 21 Å across. The potential itself relaxed the crystal, to 30.31 Å³ per atom, and every value here is for that structure, which DFT didn't relax.", "Stability: no mode is imaginary at the wavevectors that were calculated, and the interpolation finds none between them, though it can miss a weak instability to a uniform strain.", "At Γ the optical modes are at 81 (×3) cm⁻¹. The whole spectrum's top is 117 cm⁻¹.", "On the zone's boundary, where a wave doubles the cell, the lowest mode at each point is 30 cm⁻¹ at X and 57 cm⁻¹ at L. The softest has 61% of its kinetic energy on In and 39% on Te, and moves the atoms mostly across the wavevector. In moves furthest.", "The spectrum has no gap wider than 6 cm⁻¹.", "The mean frequency is 75 cm⁻¹. By element it is 75 for In and 75 for Te. At 298 K the root-mean-square displacement along one axis is 0.144 Å for In and 0.133 Å for Te.", "The zero-point energy is 14.0 meV per atom, and the vibrational free energy, with it, is −83 meV per atom at 298 K, −277 at 600 K and −594 at 1000 K. At 298 K the entropy is 52.2 and the heat capacity at constant volume 24.6 J/(K·mol of atoms), which is 99% of 3R. These leave out anharmonicity, thermal expansion and any part of the electrons or spins.", "Along (ζ, 0, 0), ζ = 0: 0 (×3), 81 (×3); ζ = 1/4*: 17 (×2), 42, 84 (×2), 92; ζ = 1/2: 26 (×2), 85, 90, 91 (×2); ζ = 3/4*: 29 (×2), 58, 96 (×2), 108; ζ = 1: 30 (×2), 37, 98 (×2), 114.", "Along (ζ, ζ, 0), ζ = 0: as above; ζ = 1/4: 22, 41, 48, 87, 92, 93; ζ = 1/2: 35, 75, 77, 88, 100, 100; ζ = 3/4: 38, 50, 59, 98 (×2), 110; ζ = 1: 30 (×2), 37, 98 (×2), 114.", "Along (ζ, ζ, ζ), ζ = 0: as above; ζ = 1/8*: 21 (×2), 29, 85, 86 (×2); ζ = 1/4*: 44 (×2), 50, 94 (×2), 94; ζ = 3/8*: 56, 66 (×2), 94 (×2), 109; ζ = 1/2: 57, 79 (×2), 89 (×2), 118."]}, "run_times": {"this_calculation": ["The learned potential PET-MAD, relaxation, and finite-displacement phonons in a supercell (256 atoms, 12 displacements): 23 s on 4 vCPUs (AMD EPYC).", "phonopy, phonon spectrum and thermal properties from given force constants (2 atoms): 2 s on 4 vCPUs (AMD EPYC).", "phonopy, phonon dispersion from given force constants (2 atoms): 2 s on 4 vCPUs (AMD EPYC).", "Together these used 1.8 vCPU-minutes."]}}